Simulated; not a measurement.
{"formula": "Ga2O3", "space_group": "R-3c", "property": "a dopant's or impurity's charge states, levels and formation energy", "of": {"defect": "Sr on Ga's site"}, "series": ["Guests on Ga's site in Ga2O3 (R-3c)", "Sr on Ga's site in different crystals"], "results": {"r²SCAN": {"method": {"name": "r²SCAN supercell at one k-point, searched from several starting structures in PBEsol, corrected for its size, and set against HSE06's band edges, with the energies of the states that are stable or nearly so from a larger supercell of 190 atoms", "program": "VASP 6.6.1 for the supercells and the alignment of the band edges, and our DFT code for the host's permittivities, gap in HSE06 and competing phases, with our own scripts for the search, the relaxations and the size correction", "known_error": "As it's run here, 23 levels of single acceptors were 0.20 eV from measured ones on average, or 48% of their mean depth, and mostly too deep. It gave no value for 1 more, which may be the harder ones. The tests of the method as it's run here weren't blind: the calculation, and our rules for which values count, were refined after results on those cases had been seen, though nothing was fitted to them. With earlier builds and no larger supercell, a blind test missed our pass mark on 15 acceptors, whose depths were 0.20 eV from measured ones on average (75% of the mean depth), and mostly too large. Localised holes have come out as much as 0.8 eV too deep, which for Zn in Ga₂O₃ was 108% of the measured depth. Formation energies were checked only for 8 interstitial 3d metals in Si, and were 0.43 eV (16%) from measured ones on average, and mostly too low.", "formation_energies": "They are VASP's, all lowered by 0.06 eV, which is our DFT code's difference from it on single points at a charge of −1, each with its own elements. That is because VASP's PAW files here are lighter."}, "values": {"host_band_gap_in_HSE06_eV": 4.64, "stable_charges": [3, 0, -1], "further_charges_may_be_stable": true, "transition_levels": [{"charges": "+3/0", "above_valence_band_eV": null, "below_conduction_band_eV": null}, {"charges": "0/-1", "rests_on": "the carrier's orbital in the distorted cell without it, which avoids self-interaction", "below_conduction_band_eV": 3.1, "kind": "hole localised at the defect"}], "formation_energy_with_fermi_level_at_valence_band_top_eV": {"+3": 2.51, "+1": 3.76, "0": 4.32, "-1": 5.86}, "formation_energy_with_fermi_level_in_mid_gap_eV": 3.54, "growth_for_these_energies": {"favours_the_defect": "most", "chemical_potentials_from_elements_at_0_K_eV": {"Sr": -5.75, "Ga": -3.53}, "in_equilibrium_with": ["O₂ gas at 1000 K and 1 bar", "solid SrGa₁₂O₁₉ from the Materials Project"]}, "unpaired_electrons": {"+3": 0, "0": 1, "-1": 0}, "capture_of_a_carrier": {"charge_before": 0, "captures": "electron", "zero_phonon_line_eV": 3.1, "relaxation_energy_eV": 1.3, "mean_phonon_energy_meV": 70, "huang_rhys_factor": 18.7, "classical_barrier_to_nonradiative_capture_eV": 0.62, "emission_peak_if_radiative_eV": 1.79, "emission_width_at_300_K_eV": 0.76}}, "bader_charges": {"method": "Bader's partition of r²SCAN's density in our DFT code, on VASP's structures and spins, in units of e. They are usually much smaller than formal charges.", "by_the_cell's_charge": {"+3": {"guest": 1.6, "atom_that_it_replaces": 2.01, "nearest_neighbours": [{"element": "O", "count": 7, "mean_charge": -1.08, "in_the_perfect_crystal": -1.34}]}, "−1": {"guest": 1.55, "atom_that_it_replaces": 2.01, "nearest_neighbours": [{"element": "O", "count": 6, "mean_charge": -1.36, "in_the_perfect_crystal": -1.34}]}}}, "second_code": {"method": "Our DFT code repeated the stable states in r²SCAN as single points on VASP's structures and spins, with its own PAW files and its own energies of the elements. It then searched each for a lower electronic state, with the spin free and the atoms held. The structures, the band edges, any change in a larger supercell and any hydrogen-like estimate are taken from the first calculation, so those aren't checked. For a localised carrier only the closed shell at its structure was repeated, since its energy is taken from that.", "levels_above_valence_band": {"(0/−1)": {"dft_eV": 1.52, "difference_as_percent_of_the_gap": -0.4}}, "formation_energy_from_the_elements_in_mid_gap": {"VASP_eV": 1.37, "dft_eV": 1.32, "difference_as_percent": -4.1}, "search_by_charge": {"+3": "It found no state more than 0.05 eV lower.", "−1": "It found no state more than 0.05 eV lower."}}}, "HSE06": {"method": {"name": "HSE06 supercell at one k-point, with the atoms relaxed from where r²SCAN left them after a search in PBEsol, and corrected for its size, with r²SCAN's changes of energy in a larger supercell of 190 atoms", "program": "Our DFT code, after the semilocal runs in VASP 6.6.1, with our own scripts for the search, the relaxations and the size correction", "known_error": "As it's run here, 22 levels of single acceptors were 0.12 eV from measured ones on average, or 29% of their mean depth. It gave no value for 2 more, which may be the harder ones. The tests of the method as it's run here weren't blind: the calculation, and our rules for which values count, were refined after results on those cases had been seen, though nothing was fitted to them. It usually binds a localised hole less deeply than the study in r²SCAN does."}, "values": {"host_band_gap_eV": 4.64, "stable_charges": [3, 1, -1], "further_charges_may_be_stable": true, "transition_levels": [{"charges": "+3/+1", "above_valence_band_eV": 0.72, "below_conduction_band_eV": 3.92}, {"charges": "+1/-1", "above_valence_band_eV": 1.12, "below_conduction_band_eV": 3.51}]}}, "DD-RSH-CAM": {"method": {"name": "DD-RSH-CAM supercell at one k-point, with the atoms relaxed from where r²SCAN left them after a search in PBEsol, and corrected for its size, with r²SCAN's changes of energy in a larger supercell of 190 atoms", "program": "Our DFT code, after the semilocal runs in VASP 6.6.1, with our own scripts for the search, the relaxations and the size correction", "known_error": "As it's run here, 20 levels of single acceptors were 0.53 eV from measured ones on average, or 122% of their mean depth, and mostly too deep. We count that as a miss. It gave no value for 4 more, which may be the harder ones. The tests of the method as it's run here weren't blind: the calculation, and our rules for which values count, were refined after results on those cases had been seen, though nothing was fitted to them. Localised holes have come out over 1 eV too deep, which for Li in MgO is over 150% of the measured depth."}, "values": {"host_band_gap_eV": 5.89, "stable_charges": [3, 1, -1], "further_charges_may_be_stable": true, "transition_levels": [{"charges": "+3/+1", "above_valence_band_eV": 1.58, "below_conduction_band_eV": 4.32}, {"charges": "+1/-1", "above_valence_band_eV": 2.01, "below_conduction_band_eV": 3.88}]}}}, "formation_energy_from_the_elements_in_mid_gap": {"about": "The guest comes from its element at 0 K, and any atom that it replaces returns to its own, so no compound limits their chemical potentials. The Fermi level is in the middle of HSE06's gap, and each method has its own lowest charge there. The elements have r²SCAN's structures and magnetic orders in each method, but for weak moments and moves worth under 0.05 eV, and any change that r²SCAN found in a larger supercell is added in each. Unless it's noted otherwise, the r²SCAN and rev-vdW-DF2 values are VASP's, shifted by our DFT code's difference from it on single points in r²SCAN. The HSE06 value comes from the same code and supercells as its levels, with no dispersion forces. The rev-vdW-DF2 value comes from single points in VASP on r²SCAN's structures and spins, at each charge within 0.5 eV of the lowest in r²SCAN. HSE06's and rev-vdW-DF2's formation energies haven't been checked against measurements.", "r²SCAN": {"program": "VASP, shifted towards our DFT code", "charge": -1, "energy_eV": 1.32}, "HSE06": {"program": "our DFT code", "charge": -1, "energy_eV": 1.38, "by_charge_with_fermi_level_at_valence_band_top_eV": {"+3": 0.01, "+1": 1.45, "−1": 3.7}}, "rev-vdW-DF2": {"program": "VASP, shifted towards our DFT code", "charge": -1, "energy_eV": 1.27}, "agreement": {"on_the_sign": "they agree", "spread_eV": 0.11, "spread_as_percent_of_the_mean_size": 8}}, "explaining_quantities": {"about": "These are for the first supercell, and the charges that came out stable, except those whose energy is only an estimate. Each functional relaxes from the last one's structure, and stops once it's predicted to gain under 8 meV more (16 in r²SCAN, after its first step), so distances may be a few hundredths of an Å off its own minimum, or still the last one's. One k-point can split bonds that should be equal, by as much as 6% for a soft centre in a narrow gap, and so a splitting of that size doesn't show a real distortion. A guest's move off its site may be false too. Orbitals are Kohn–Sham ones at the supercell's one k-point, which misses the band edges, and count from that functional's own valence-band top with no correction for the cell's charge, so they aren't transition levels. The nearest atoms needn't all be bonded.", "host_band_edges_on_r²SCAN's_structure_with_the_mean_potentials_aligned": {"r²SCAN": {"valence_band_top_eV": 0.0, "conduction_band_bottom_eV": 3.54}, "HSE06": {"valence_band_top_eV": -0.8, "conduction_band_bottom_eV": 3.83}}, "host_static_permittivity_in_r²SCAN_principal_values": [12.3, 12.3, 18.1], "r²SCAN": {"moments_and_shares": "within VASP's atomic spheres", "nearest_atoms_of_the_replaced_atom_Å": {"O": [1.93, 1.93, 1.93, 2.07, 2.07, 2.07]}, "by_charge": {"+3": {"nearest_atoms_Å": {"O": [2.34, 2.47, 2.58, 2.58, 2.67, 2.8]}, "guest_off_its_site_Å": 0.69, "largest_move_of_a_host_atom_Å": 0.98, "the_cell's_moment_μB": 0, "highest_filled_orbital": {"eV": 0.06, "percent_on_the_guest": 3}, "lowest_empty_orbital": {"eV": 3.42, "percent_on_the_guest": 6}}, "0": {"nearest_atoms_Å": {"O": [2.21, 2.22, 2.25, 2.46, 2.47, 2.53]}, "guest_off_its_site_Å": 0.45, "largest_move_of_a_host_atom_Å": 0.57, "percent_of_the_trapped_carrier_on_the_guest": 6}, "-1": {"nearest_atoms_Å": {"O": [2.21, 2.21, 2.22, 2.48, 2.48, 2.48]}, "guest_off_its_site_Å": 0.4, "largest_move_of_a_host_atom_Å": 0.43, "the_cell's_moment_μB": 0, "highest_filled_orbital": {"eV": 0.55, "percent_on_the_guest": 6}, "lowest_empty_orbital": {"eV": 4.89, "percent_on_the_guest": 0}}}}, "HSE06": {"moments_and_shares": "Hirshfeld's and Voronoi's, in our DFT code", "nearest_atoms_of_the_replaced_atom_Å": {"O": [1.93, 1.93, 1.93, 2.07, 2.07, 2.07]}, "by_charge": {"+3": {"nearest_atoms_Å": {"O": [2.28, 2.36, 2.44, 2.56, 2.58, 2.66, 2.81]}, "guest_off_its_site_Å": 0.68, "largest_move_of_a_host_atom_Å": 0.98, "the_cell's_moment_μB": 0, "highest_filled_orbital": {"eV": 0.06, "percent_on_the_guest": 1}, "lowest_empty_orbital": {"eV": 5.44, "percent_on_the_guest": 2}}, "+1": {"nearest_atoms_Å": {"O": [2.38, 2.45, 2.47, 2.65]}, "guest_off_its_site_Å": 0.55, "largest_move_of_a_host_atom_Å": 0.89, "the_cell's_moment_μB": 0, "highest_filled_orbital": {"eV": 0.23, "percent_on_the_guest": 3}, "lowest_empty_orbital": {"eV": 5.59, "percent_on_the_guest": 4}}, "-1": {"nearest_atoms_Å": {"O": [2.2, 2.2, 2.2, 2.48, 2.48, 2.48]}, "guest_off_its_site_Å": 0.4, "largest_move_of_a_host_atom_Å": 0.41, "the_cell's_moment_μB": 0, "highest_filled_orbital": {"eV": 0.46, "percent_on_the_guest": 4}, "lowest_empty_orbital": {"eV": 6.01, "percent_on_the_guest": 0}}}}, "DD-RSH-CAM": {"moments_and_shares": "Hirshfeld's and Voronoi's, in our DFT code", "nearest_atoms_of_the_replaced_atom_Å": {"O": [1.93, 1.93, 1.93, 2.07, 2.07, 2.07]}, "by_charge": {"+3": {"nearest_atoms_Å": {"O": [2.26, 2.36, 2.43, 2.55, 2.59, 2.68, 2.83]}, "guest_off_its_site_Å": 0.65, "largest_move_of_a_host_atom_Å": 0.98, "the_cell's_moment_μB": 0, "highest_filled_orbital": {"eV": 0.04, "percent_on_the_guest": 1}, "lowest_empty_orbital": {"eV": 6.86, "percent_on_the_guest": 1}}, "+1": {"nearest_atoms_Å": {"O": [2.4, 2.46, 2.47, 2.64]}, "guest_off_its_site_Å": 0.52, "largest_move_of_a_host_atom_Å": 0.89, "the_cell's_moment_μB": 0, "highest_filled_orbital": {"eV": 0.21, "percent_on_the_guest": 2}, "lowest_empty_orbital": {"eV": 7.16, "percent_on_the_guest": 2}}, "-1": {"nearest_atoms_Å": {"O": [2.2, 2.2, 2.2, 2.48, 2.48, 2.48]}, "guest_off_its_site_Å": 0.38, "largest_move_of_a_host_atom_Å": 0.41, "the_cell's_moment_μB": 0, "highest_filled_orbital": {"eV": 0.4, "percent_on_the_guest": 4}, "lowest_empty_orbital": {"eV": 7.34, "percent_on_the_guest": 0}}}}}, "structure": {"host": {"relaxed_in": "r²SCAN", "relaxed_by": "our DFT code", "cell": {"a": 4.986, "c": 13.444}, "sites": [["Ga", "12c", 0, 0, 0.1446], ["O", "18e", 0.3036, 0, 0.25]], "starting_structure": "a measured one from the Crystallography Open Database"}, "defect_in_r²SCAN": {"supercell_vectors_Å": [[-4.986, -8.635, 0.0], [-9.971, 0.0, 0.0], [-4.986, -2.878, -8.962]], "the_16_nearest_atoms_from_the_guest_by_charge_Å": {"+3": [["O", 1.54, 1.64, -0.3], ["O", 1.74, -1.37, 0.48], ["O", -2.29, 0.43, -0.26], ["O", -0.41, 1.26, 2.08], ["O", 1.99, -0.39, 1.59], ["O", -0.48, -1.39, 2.12], ["O", -0.58, -1.33, -2.24], ["O", -0.34, 1.47, -2.36], ["O", -1.09, -2.72, -0.19], ["Ga", -2.15, 1.46, 1.51], ["Ga", -2.32, -1.54, -1.18], ["O", -1.37, 2.71, -0.22], ["Ga", 0.39, 2.94, -1.03], ["O", 2.07, -0.16, -2.38], ["Ga", -2.11, 1.51, -1.93], ["Ga", 0.37, -2.91, 1.38]], "0": [["O", 0.86, -1.99, -0.4], ["O", -2.18, 0.06, -0.39], ["O", 1.26, 1.81, -0.42], ["O", 1.53, -0.04, 1.93], ["O", -0.88, 1.29, 1.92], ["O", -0.82, -1.45, 1.9], ["O", -0.78, 1.45, -2.5], ["O", 1.6, -0.22, -2.52], ["Ga", 2.49, 1.38, 1.15], ["Ga", -2.58, 1.34, 1.07], ["O", -1.02, -1.5, -2.54], ["Ga", -0.05, -2.97, 1.06], ["Ga", -0.07, -0.07, 3.16], ["O", 3.15, 0.07, -0.38], ["Ga", 2.5, -1.58, -1.21], ["Ga", -0.08, 2.94, -1.27]], "-1": [["O", 0.97, -1.94, -0.45], ["O", -2.16, 0.13, -0.45], ["O", 1.19, 1.81, -0.45], ["O", 1.6, 0.05, 1.9], ["O", -0.76, -1.41, 1.9], ["O", -0.84, 1.36, 1.9], ["Ga", 0.03, -2.9, 1.01], ["Ga", -2.53, 1.43, 1.01], ["Ga", 2.5, 1.48, 1.01], ["O", -0.96, -1.41, -2.58], ["O", -0.75, 1.54, -2.59], ["O", 1.7, -0.12, -2.59], ["Ga", 0.0, 0.0, 3.12], ["Ga", -2.57, -1.48, -1.27], ["Ga", 2.57, -1.48, -1.27], ["Ga", 0.0, 2.97, -1.27]]}}}, "notes": {"on all the methods": ["Charges from +3 to −1 were calculated, in a supercell of 80 atoms whose images lie 10.0 Å apart. There, at one mean-value k-point, away from Γ, VASP relaxed 107 defect structures with PBEsol, and then, with r²SCAN, the best at each charge that the defect held. A relaxation stops, often at its first step in the second functional, once it is predicted to gain under 4 meV more in the first or 8 meV in the second (16 after its first step), and that gain is counted. One that runs out of steps may have up to 50 meV left. The size correction (after Kumagai and Oba) uses a static permittivity of 12.3 to 18.1 by axis. Of the structures in PBEsol, 44 began from random distortions, at charges of +3, +2, +1, 0 and −1, and two of these came to no usable end. Where PBEsol left other forms near the best there, the lowest few were relaxed in r²SCAN too. Next, three in PBEsol began from the best structure of a nearby charge. Last, at +3, 16 in PBEsol began with two of the host's O atoms joined, which led to a lower state at a charge of +3.", "At a charge of +1 at least one starting structure didn't settle, or moved atoms too far out for this cell, and is left out.", "Only the nearest neighbours are listed, so longer bonds may be left out.", "Every value leaves out spin–orbit coupling, which in r²SCAN hardly changes the host's gap.", "The host was relaxed with its symmetry kept. On a coarser k-mesh that both codes took, VASP's gap with the supercell's PAW files differs from our DFT code's in HSE06 by −0.019 eV (−0.4%), and in DD-RSH-CAM by −0.041 eV (−0.7%). The conduction-band bottom is set by our DFT code's gap, so depths below it from VASP's cells would change by as much against VASP's own.", "DD-RSH-CAM's share of exact exchange comes from the electronic permittivity in r²SCAN, and wasn't made self-consistent. Fitted to the screening in the random-phase approximation on r²SCAN's bands, its inverse range is 1.53 Å⁻¹.", "The search can still miss a lower structure. In 91 settled defects of a random sample, twelve further random starting structures at each charge that they held lowered the least energy at some Fermi level by over 0.1 eV in 11, in r²SCAN's first supercell. The median of those falls was 0.4 eV (17% of the gap), and the largest 1.9 eV. Counting unstable charges too, 27 of 424 states fell by over 0.1 eV. This record's values include no such further random structures.", "To scale any error here, 0.1 eV is 2.2% of this crystal's gap in HSE06. The tests and other runs of ours that the methods' notes cite mostly used earlier builds of the programs."], "on r²SCAN": ["Aligned by the mean electrostatic potential, HSE06's valence-band top lies 0.80 eV below r²SCAN's, and its conduction-band bottom 0.29 eV above r²SCAN's, whose gap is 3.54 eV with the supercell's settings. Unless it is said below, a deep level stays put while those edges move, so its depth changes by that edge's shift.", "With r²SCAN, VASP also relaxed the states that are stable or nearly so in a larger supercell, of 190 atoms whose images lie 13.3 Å apart, and corrected them likewise. That changed their energies by +0.16 eV at +3, +0.17 eV at +1, +0.04 eV at 0, +0.07 eV at 0 with the hole trapped, +0.03 eV at 0 with the hole trapped in another way and −0.22 eV at −1. The results include those changes, while the structures are the first cell's. Any other charge takes the change of the nearest one that was repeated without a trapped carrier. Counting from the valence-band top, the first cell alone gave (+3/+1) at 0.62 eV; (+1/0) unsettled at 0.66 eV; (0/−1) at 1.83 eV. A still larger cell might move (0/−1) and the formation energy by up to as much again, either way.", "The level (+3/0) isn't settled, since if the localised hole comes out too deep, it comes out too near the valence band. The crossing (+3/−1) doesn't depend on that, and lies 0.84 eV above the valence-band top. At the level (0/−1) the hole is localised on a pair of O that were 2.36 Å apart. Its energy is taken from the orbital that it empties, in the distorted cell with that orbital filled, since r²SCAN would spread it out, and moves with the valence-band top from r²SCAN to HSE06.", "At a charge of −1, it has 6 O at 2.21 to 2.48 Å, where Ga had 6 O at 1.93 to 2.07 Å, and lies 0.4 Å off the site. At a charge of 0 the defect has the localised hole. It is shared by two O, which close from 2.36 to 2.15 Å and hold 43% and 37% of its orbital.", "At a charge of +1 it or the atoms near it can rearrange, but the best such structure that was found misses being stable by 0.04 eV where it comes nearest: it has 6 O at 2.23 to 2.64 Å, where Ga had 6 O at 1.93 to 2.07 Å, and lies 0.5 Å off the site, and one O atom has moved 0.9 Å away from the defect's site, and two O have formed a bond of 1.53 Å.", "At a charge of 0 the defect can capture an electron from the conduction-band bottom, which frees 3.10 eV. The atoms then move, by 2.4 amu^½ Å in mass-weighted distance, and give 1.30 eV to phonons, so the emission peaks at 1.79 eV. That relaxation includes its change of +0.02 eV from the first supercell to the larger one in r²SCAN, since that cell changed the two charges' energies unequally. Of the first supercell's 1.28 eV, 0.40 eV is the correction for the cell's size, mostly for the ions' polarisation beyond it. The motion and its forces are only those within the cell. By the forces that set off that motion, the phonons' mean energy is 70 meV, and so the Huang–Rhys factor is 19. That makes the band 0.71 eV wide at half its height in the cold, and 0.76 eV at 300 K. The two states' parabolas cross 0.62 eV up, which is the classical barrier to capture without light. Any error in HSE06's gap passes into these energies. Stiff modes rule the phonons' mean energy, so the Huang–Rhys factor is a lower bound. In our tests of an earlier version of this method in GaN, emission peaks were 0.15 to 0.9 eV too low, or 4 to 26% of its gap.", "By this method a hole also traps itself in the perfect crystal, by 0.56 eV, so no more than the rest of its depth binds it to the defect.", "These numbers aren't settled, and are only for information. Counted from the valence-band top, the runs put the level (+3/0) at 0.60 eV.", "O₂ is taken as no richer than at 1000 K and 1 bar, and all else is at 0 K.", "The supercell's shape and volume were held, and the strain around this Sr reaches its images, so the formation energies may be too high or too low.", "HSE06 often makes so wide a gap too narrow, by a few tenths of an eV or, in the widest, by over 2 eV, so levels may lie further from one edge or both than is given, and one just inside the true gap may be missed. The edges' error also passes into the formation energies of charged states, and of those with a shallow or localised carrier.", "At a charge of +3, some of the holes are in a bond between the host's own O atoms. In r²SCAN the lowest such bond that we found in the perfect crystal, calculated likewise, has its own level (+2/0) 0.26 eV above the valence-band top. The perfect crystal wasn't tried with several such bonds, which may attract each other, so a level at which a second one forms may still be the host's.", "The chemical potentials rest on energies at 0 K in r²SCAN, by our DFT code, of the elements, the host and any competing phases, each relaxed within its symmetry and searched for lower magnetic states in small cells. Those phases were picked from lists of known and predicted crystals by earlier calculations and learned potentials' estimates, so one may have been missed. Unmeasured cells that seem to be only the host with a little of the guest weren't counted.", "The potentials depend on a compound of which our lists have no measured structure. If it isn't really so stable, the defect would usually cost less.", "By these energies, which may misrank them, this crystal lies at least 17 meV per atom above another form of its formula. Competing phases that are at least four fifths that formula were raised by as much for that part of their atoms, or that difference would count many times over.", "Between the charges +3 and −1 this Sr's Bader charge changes by only 0.05 e, so the carriers that make that difference probably lie mostly on the host's atoms.", "This Sr has no valence electron left to give once the defect's charge is −1, so at +3 the further holes are on the host's atoms."], "on HSE06": ["Our DFT code then relaxed the perfect cell and six of the defect's structures in HSE06, on the same lattice. The perfect cell's atoms hardly moved. The valence-band top and the gap of 4.64 eV are HSE06's by our DFT code for the crystal's own cell, whose atoms were relaxed likewise, but on a k-mesh and with its symmetry kept. That hardly changed the gap.", "At each structure's end our DFT code searched for a lower electronic state, with the net spin free. The atoms were held in that search, so it can miss a state that is lower only once they have moved. For the states that count it found none more than 0.03 eV lower.", "With r²SCAN, VASP also relaxed the states that are stable or nearly so in a larger supercell, of 190 atoms whose images lie 13.3 Å apart, and corrected them likewise. That changed their energies by +0.16 eV at +3, +0.17 eV at +1, +0.03 eV at 0 and −0.22 eV at −1. HSE06 wasn't run in that cell, and its energies at those charges are given the same changes. A still larger cell might move a level by up to as much again, either way. Any other charge takes the change of the nearest one that was repeated without a trapped carrier. Where its own hole is spread and not trapped, that state takes the change of the one without it.", "As the Fermi level rises through the gap, the defect's charge goes from +3 to +1, then −1. (+3/+1) lies 0.72 eV above the valence-band top and 3.92 eV below the conduction-band bottom. It takes more than one electron at once (negative U), and there the charge +2 lies 0.29 eV higher. (+1/−1) lies 1.12 eV above the valence-band top and 3.51 eV below the conduction-band bottom. It takes more than one electron at once, but there the charge 0 lies 0.04 eV higher, so near that a negative U isn't shown.", "That study's energy at a charge of 0 isn't plain r²SCAN's, whose self-interaction tends to spread a carrier. The trapped hole's energy is taken from its orbital, as calculated in the same structure without that carrier.", "At a charge of −1, it has 6 O at 2.20 to 2.48 Å, where Ga had 6 O at 1.93 to 2.07 Å, and lies 0.4 Å off the site.", "The defect's own relaxation in HSE06 gained 0.10 eV at +3, 0.09 eV at +2, 0.07 eV at +1, 0.12 eV at 0 and 0.02 eV at −1. Methods can differ by half an eV or more on such a carrier, even on one structure.", "The following capture's numbers are only for information, and aren't settled, since one of its two states isn't counted as stable. At a charge of 0 the defect can capture an electron from the conduction-band bottom, which frees 3.56 eV. That relaxation includes its change of +0.02 eV from the first supercell to the larger one in r²SCAN, since that cell changed the two charges' energies unequally. Of the first supercell's 1.52 eV, 0.35 eV is the correction for the cell's size, mostly for the ions' polarisation beyond it. The motion and its forces are only those within the cell. By the forces that set off that motion, the phonons' mean energy is 72 meV, and so the Huang–Rhys factor is 21. That makes the band 0.78 eV wide at half its height in the cold, and 0.83 eV at 300 K. The two states' parabolas cross 0.66 eV up, which is the classical barrier to capture without light. Any error in HSE06's gap passes into these energies. This capture is at the level (0/−1), 1.08 eV above the valence-band top and 3.56 eV below the conduction-band bottom. That isn't among the levels above, since the state at a charge of 0 misses being stable by 0.04 eV where it comes nearest. In that state, with one unpaired electron and 85% of the atoms' spin on two O, it has 6 O at 2.22 to 2.55 Å, where Ga had 6 O at 1.93 to 2.07 Å, and lies 0.5 Å off the site.", "In the study in r²SCAN, the last hole at a charge of +3 is bound hardly more deeply, if at all, than one that traps itself in the perfect crystal, which gains 0.56 eV with its self-interaction avoided. So it may belong or pass to the host, and that charge may not be stable. HSE06 often makes so wide a gap too narrow, by a few tenths of an eV or, in the widest, by over 2 eV, so levels may lie further from one edge or both than is given, and one just inside the true gap may be missed.", "At a charge of +3, some of the holes are in a bond between the host's own O atoms. In HSE06 the lowest such bond that we found in the perfect crystal, calculated likewise, has its own level (+2/0) 0.39 eV above the valence-band top. To move two of the defect's holes into one far away would cost 0.66 eV at +3. The perfect crystal wasn't tried with several such bonds, which may attract each other, so a level at which a second one forms may still be the host's.", "This Sr has no valence electron left to give once the defect's charge is −1, so at +1 and +3 the further holes are on the host's atoms."], "on DD-RSH-CAM": ["Our DFT code then relaxed the perfect cell and six of the defect's structures in DD-RSH-CAM, on the same lattice. The perfect cell's atoms moved by up to 0.01 Å, which gained 0.00 eV, and the defect's structures were given the same moves beforehand. The valence-band top and the gap of 5.89 eV are DD-RSH-CAM's by our DFT code for the crystal's own cell, whose atoms were relaxed likewise, but on a k-mesh and with its symmetry kept. That hardly changed the gap. DD-RSH-CAM's share of exact exchange falls from 100% at short range to 25% at long range, which is the inverse of the crystal's electronic permittivity, and is half way between at 0.3 Å.", "At each structure's end our DFT code searched for a lower electronic state, with the net spin free. The atoms were held in that search, so it can miss a state that is lower only once they have moved. For the states that count it found none more than 0.03 eV lower.", "With r²SCAN, VASP also relaxed the states that are stable or nearly so in a larger supercell, of 190 atoms whose images lie 13.3 Å apart, and corrected them likewise. That changed their energies by +0.16 eV at +3, +0.17 eV at +1, +0.03 eV at 0 and −0.22 eV at −1. DD-RSH-CAM wasn't run in that cell, and its energies at those charges are given the same changes. A still larger cell might move a level by up to as much again, either way. Any other charge takes the change of the nearest one that was repeated without a trapped carrier. Where its own hole is spread and not trapped, that state takes the change of the one without it.", "As the Fermi level rises through the gap, the defect's charge goes from +3 to +1, then −1. (+3/+1) lies 1.58 eV above the valence-band top and 4.32 eV below the conduction-band bottom. It takes more than one electron at once (negative U), and there the charge +2 lies 0.23 eV higher. (+1/−1) lies 2.01 eV above the valence-band top and 3.88 eV below the conduction-band bottom. It takes more than one electron at once, but there the charge 0 lies 0.03 eV higher, so near that a negative U isn't shown.", "That puts (0/−1) 3.10 eV below HSE06's conduction-band bottom. That study's energy at a charge of 0 isn't plain r²SCAN's, whose self-interaction tends to spread a carrier. The trapped hole's energy is taken from its orbital, as calculated in the same structure without that carrier.", "At a charge of −1, it has 6 O at 2.20 to 2.48 Å, where Ga had 6 O at 1.93 to 2.07 Å, and lies 0.4 Å off the site. At a charge of +3, it has 7 O at 2.26 to 2.68 Å, where Ga had 6 O at 1.93 to 2.07 Å, and lies 0.7 Å off the site, and 2 O atoms have moved 1.0 Å off their sites, and two O have formed a bond of 1.44 Å.", "The defect's own relaxation in DD-RSH-CAM gained 0.20 eV at +3, 0.21 eV at +2, 0.14 eV at +1, 0.20 eV at 0 and 0.04 eV at −1. Methods can differ by half an eV or more on such a carrier, even on one structure.", "The following capture's numbers are only for information, and aren't settled, since one of its two states isn't counted as stable. At a charge of 0 the defect can capture an electron from the conduction-band bottom, which frees 3.92 eV. The atoms then move, by 2.6 amu^½ Å in mass-weighted distance, and give 1.57 eV to phonons, so the emission peaks at 2.35 eV. That relaxation includes its change of +0.02 eV from the first supercell to the larger one in r²SCAN, since that cell changed the two charges' energies unequally. Of the first supercell's 1.55 eV, 0.36 eV is the correction for the cell's size, mostly for the ions' polarisation beyond it. The motion and its forces are only those within the cell. By the forces that set off that motion, the phonons' mean energy is 73 meV, and so the Huang–Rhys factor is 21. That makes the band 0.80 eV wide at half its height in the cold, and 0.85 eV at 300 K. The two states' parabolas cross 0.88 eV up, which is the classical barrier to capture without light. Any error in DD-RSH-CAM's gap passes into these energies. This capture is at the level (0/−1), 1.98 eV above the valence-band top and 3.92 eV below the conduction-band bottom. That isn't among the levels above, since the state at a charge of 0 misses being stable by 0.03 eV where it comes nearest. In that state, with one unpaired electron and 88% of the atoms' spin on two O, it has 6 O at 2.21 to 2.54 Å, where Ga had 6 O at 1.93 to 2.07 Å, and lies 0.4 Å off the site.", "In the study in r²SCAN, the last hole at a charge of +3 is bound hardly more deeply, if at all, than one that traps itself in the perfect crystal, which gains 0.56 eV with its self-interaction avoided. So it may belong or pass to the host, and that charge may not be stable. In our tests on oxides of Zn, Cd or main-group metals, DD-RSH-CAM's gap was usually wider than the measured one, in nine of them by 0.7 eV on average. So this gap may be too wide, and levels may lie nearer one edge or both than is given.", "At a charge of +3, some of the holes are in a bond between the host's own O atoms. In DD-RSH-CAM the lowest such bond that we found in the perfect crystal, calculated likewise, has its own level (+2/0) 1.29 eV above the valence-band top. To move two of the defect's holes into one far away would cost 0.57 eV at +3. The perfect crystal wasn't tried with several such bonds, which may attract each other, so a level at which a second one forms may still be the host's.", "This Sr has no valence electron left to give once the defect's charge is −1, so at +1 and +3 the further holes are on the host's atoms."]}, "run_times": ["HSE06 single point, with a search for lower states, in our DFT code, 2 runs (80 atoms): 212 to 390 s each on 8 vCPUs (AMD EPYC, Intel Xeon).", "HSE06 relaxation, with a search for lower states, in our DFT code, 7 runs (80 atoms): 111 to 2,439 s each on 8 vCPUs (AMD EPYC, Intel Xeon).", "HSE06 band edges of the host in our DFT code (10 atoms): 11 s on 16 vCPUs (AMD EPYC).", "HSE06 relaxation of the host's own cell in our DFT code (10 atoms): 19 s on 8 vCPUs (AMD EPYC).", "DD-RSH-CAM single point, with a search for lower states, in our DFT code, 2 runs (80 atoms): 281 to 341 s each on 8 vCPUs (AMD EPYC).", "DD-RSH-CAM relaxation, with a search for lower states, in our DFT code, 7 runs (80 atoms): 235 to 2,866 s each on 8 vCPUs (AMD EPYC, Intel Xeon).", "DD-RSH-CAM band edges of the host in our DFT code (10 atoms): 16 s on 16 vCPUs (AMD EPYC).", "DD-RSH-CAM relaxation of the host's own cell in our DFT code (10 atoms): 51 s on 8 vCPUs (AMD EPYC).", "DD-RSH-CAM band edges of the host in our DFT code (10 atoms): 34 s on 8 vCPUs (AMD EPYC).", "HSE06 single point of a reference in our DFT code, 2 runs (1 to 4 atoms): 17 to 37 s each on 8 vCPUs (AMD EPYC).", "r²SCAN single point, with a search for lower states, in our DFT code, 4 runs (80 atoms): 33 to 51 s each on 8 vCPUs (AMD EPYC, Intel Xeon).", "r²SCAN single point of a reference in our DFT code, 2 runs (1 to 4 atoms): 3 to 4 s each on 8 vCPUs (AMD EPYC)."]}